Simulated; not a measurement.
{"step": "MoO(OH)I2* → MoO2I2* + H*", "face": "Mo(110)", "about": "Part of a network of reactions for the thermal atomic layer deposition of Mo on itself. The slab was cut from the crystal at rev-vdW-DF2's lattice (a = 3.149 Å), and is 6.7 Å thick, with its lowest 50% of atoms held. In rev-vdW-DF2's tests of this slab with Cl, CO and an adatom, a finer k-mesh than the energies' moved an energy of adsorption by up to 0.03 eV (1.5%), a wider cell (where the site was the same) by 0.02 eV (0.8%), and more held layers by 0.02 eV (0.9%), where the percentages are of those energies' mean size. ", "method": "Plane-wave PAW DFT in our DFT code. rev-vdW-DF2 made the structures and vibrations, from starts that learned potentials proposed, and r²SCAN+rVV10, optB88-vdW and RPBE are single points on those structures. optB88-vdW is close kin to rev-vdW-DF2, so their agreement shows little, and RPBE has no dispersion, so it binds large fragments too weakly. A star marks what is adsorbed. Each fragment is alone in its cell on a clean face, where a film that grows is crowded and rough. Energies are electronic, with no zero-point energy unless they say so. The slab is Mo64, with its lowest 32 atoms held, in a cell of 1.12 nm² by 22.5 Å, with a dipole correction. Its k-mesh is 2×2 shifted for structures and 3×3 for energies, which are extrapolated from a Gaussian smearing of 0.2 eV. Each energy had a search for lower electronic states. rev-vdW-DF2's also tested for a magnet, and the other methods have spin only where it found one. Wavenumbers are with the slab held still, so by the reduced mass the stretch of a bond to one of its atoms is too low, by up to about half where that atom is much the lighter. Reactants and products are each at their lowest found, and apart, from runs that aren't among those timed here. For a metal complex that any cycle doses, a whole silane, H2, O2, O3 and N2O, that is only among the forms in which it lands from the gas. Atoms count as bonded within 1.22 times the sum of their covalent radii plus 0.1 Å, and hollows of different stacking aren't told apart.", "search": "The learned potential PET-MAD began 18 scans and 40 guesses with the bonds half made, and refined the lowest, which it also tried at 24 other places. Another learned potential climbed from 32 copies of the lowest tops. DFT tried 3 of the lowest paths, and a lower one may exist. Moves between sites and conformers are taken to be faster than the step. One calculator jumped between all these structures, which is the likely cause of any warning on its trajectory's energy.", "known_errors": ["Against 15 barriers of small molecules on Ru, Rh, Ir and NiAl, derived from measurements (three are those of functionals that match molecular beams, one of them RPBE), the mean absolute error was 0.41 eV (46% of the mean size) in rev-vdW-DF2, 0.50 (55%) in r²SCAN+rVV10, 0.35 (39%) in optB88-vdW and 0.16 (18%) in RPBE. On average rev-vdW-DF2 put the 7 from the gas 0.56 eV (77%) too low, the 5 splittings on the surface 0.29 eV (31%) too low and the 3 recombinations 0.28 eV (22%) too high. In rev-vdW-DF2, 29 differences between them of over 0.2 eV (0.87 on average) were 58% off, and 86% had the right sign. So rev-vdW-DF2 missed our pass mark (0.2 eV and 25%, with differences under 50% off and 85% right in sign). RPBE met it. Trends between faces are barely tested. No measured case had a halogen, a precursor or a large ligand, or was on Mo or a silicide.", "In all 26 whole reactions that were checked against tabulated enthalpies (of metal halides, carbonyls and RuO₄), all four methods put the way from the gaseous precursor to the film too far uphill, by a mean 1.6 to 1.9 eV a molecule (47% to 57% of the mean size). Their spread doesn't show this error, and how it's shared among the steps is unknown.", "A random 162 steps were searched again on PET-MAD alone, about three times as hard and from another seed. In rev-vdW-DF2 its top was over 0.1 eV lower (about 14% of a typical barrier) in 24, and that much higher in 11. Only 10 of the lower ones were converged saddles that lead to the products, and those were at most 0.5 eV lower.", "As a test of the program alone, VASP made r²SCAN+rVV10 single points on the same structures for 1099 steps of smaller fragments without spin. Its barriers differed from our DFT code's by a mean 0.004 eV (0.6% of their mean size), and by at most 0.03."], "outcome": "The top is a saddle that was converged on DFT's forces, with a negative curvature along its mode. DFT relaxations from its two sides gave the structures before and after it. Those could stop at 0.05 eV/Å, so either may be a shelf and no true minimum.", "top_above_the_reactants_eV": {"rev-vdW-DF2": 0.57, "r²SCAN+rVV10": 0.6, "optB88-vdW": 0.64, "RPBE": 0.55, "range": "0.09 eV, 15% of their mean size (0.07 eV without RPBE)"}, "reaction_energy_eV": {"rev-vdW-DF2": -1.07, "r²SCAN+rVV10": -1.2, "optB88-vdW": -1.03, "RPBE": -1.06, "range": "0.17 eV, 16% of their mean size (0.17 eV without RPBE)", "signs": "agree"}, "rates": {"about": "By transition-state theory, at kT/h over the highest in free energy of the top and the two sides, with no tunnelling, diffusion or count of equivalent paths. Where two fragments meet, a constant is per site, and is to be multiplied by both coverages. The adsorbate's atoms vibrate harmonically on a rigid slab, with imaginary modes and those under 50 cm⁻¹ raised to that, which understates the entropy of what is loosely bound.", "°C": [200, 300, 400], "forward": {"rev-vdW-DF2_zero_point_change_to_the_top_eV": -0.17, "rev-vdW-DF2_prefactor_over_the_top_at_300_°C_per_s": "3.6e+12", "log10_rate_constant_per_s": {"rev-vdW-DF2": [8.3, 9.1, 9.6], "r²SCAN+rVV10": [8.0, 8.8, 9.4], "optB88-vdW": [7.6, 8.5, 9.1], "RPBE": [8.6, 9.3, 9.8], "range": [1.0, 0.8, 0.7], "range_without_RPBE": [0.7, 0.6, 0.5]}}, "backward": {"rev-vdW-DF2_zero_point_change_to_the_top_eV": -0.06, "rev-vdW-DF2_prefactor_over_the_top_at_300_°C_per_s": "1.4e+13", "log10_rate_constant_per_s": {"rev-vdW-DF2": [-3.8, -0.8, 1.3], "r²SCAN+rVV10": [-5.4, -2.1, 0.2], "optB88-vdW": [-4.0, -0.9, 1.2], "RPBE": [-3.4, -0.4, 1.7], "range": [2.0, 1.7, 1.5], "range_without_RPBE": [1.6, 1.3, 1.1]}}}, "in_rev-vdW-DF2": {"apart": {"MoO(OH)I2*": "Mo to 3 Mo; I to 3 Mo (×2); O to 2 Mo; O to 3 Mo", "MoO2I2*": "Mo to 4 Mo; I to 4 Mo (×2); O to 3 Mo (×2)", "H*": "H to 3 Mo"}, "along_the_path": {"before": {"eV_against_the_top_on_the_structures_mesh": -0.44, "parting_O4–H5_Å": 0.97, "bonded": "Mo to 3 Mo; I to 3 Mo (×2); O to 2 Mo; O to 3 Mo"}, "top": {"eV_against_the_top_on_the_structures_mesh": 0.0, "parting_O4–H5_Å": 1.21, "bonded": "Mo to 4 Mo; I to 2 Mo; I to 3 Mo; O to 2 Mo; H to 1 Mo; O to 3 Mo"}, "after": {"eV_against_the_top_on_the_structures_mesh": -1.63, "parting_O4–H5_Å": 2.87, "bonded": "Mo to 4 Mo; I to 4 Mo (×2); O to 3 Mo (×2); H to 3 Mo"}}, "at_the_top": {"bonds_to_the_slab_Å": {"Mo1–Mo(s)": [2.45, 2.63, 2.67, 3.2], "I2–Mo(s)": [2.87, 3.02], "I3–Mo(s)": [2.91, 2.93, 2.96], "O4–Mo(s)": [2.17, 2.27], "H5–Mo(s)": [2.04], "O6–Mo(s)": [2.1, 2.15, 2.15]}, "own_bonds_Å": {"Mo1–I2": 2.85, "Mo1–I3": 2.92, "Mo1–O4": 2.07, "O4–H5": 1.21, "Mo1–O6": 2.16}, "bader_charge_e": -2.03, "bader_charges_e": {"Mo1": 0.76, "I2": -0.4, "I3": -0.39, "O4": -1.09, "H5": 0.19, "O6": -1.1}, "work_function_eV": {"clean": 4.84, "with_it": 4.35}, "d_band_centre_of_the_bonded_atoms_when_clean_eV": -0.21, "largest_move_of_a_slab_atom_Å": 0.12, "wavenumbers_cm-1": "1293i 26 60 71 83 98 106 148 174 216 258 328 341 373 442 458 664 1208", "structure_Å": "Mo1 0.00 0.00 1.92; I2 -0.06 -2.75 2.66; I3 -2.86 0.20 2.46; O4 2.06 0.14 1.78; H5 3.16 -0.32 1.58; O6 0.02 2.10 1.43; Mo(s) -0.57 -1.41 0.00; Mo(s) -1.46 1.28 0.09; Mo(s) 2.24 -1.33 0.06; Mo(s) 1.36 1.26 0.06; Mo(s) 0.40 -3.92 0.08; Mo(s) -3.29 -1.34 0.03; Mo(s) -4.16 1.28 0.06; Mo(s) 0.34 3.77 0.11"}}, "run_times": ["a search for a fragment's poses with the learned potential PET-MAD (70 atoms): 452 s on 16 vCPUs (AMD EPYC).", "a search for a step's saddles with the learned potential PET-MAD (70 atoms): 384 s on 16 vCPUs (AMD EPYC).", "rev-vdW-DF2 search for a saddle and its ends in our DFT code, with the learned potential PET-MAD choosing the steps (70 atoms): 1,512 s on 16 vCPUs (AMD EPYC).", "rev-vdW-DF2 relaxation of a slab in our DFT code (64 atoms): 29 s on 16 vCPUs (AMD EPYC).", "rev-vdW-DF2 single point on a slab in our DFT code, with a search for lower electronic states, 3 runs (64 to 70 atoms): 19 to 327 s each on 16 vCPUs (AMD EPYC).", "r²SCAN+rVV10 single point on a slab in our DFT code, with a search for lower electronic states, 2 runs (64 to 70 atoms): 123 to 158 s each on 16 vCPUs (AMD EPYC).", "optB88-vdW single point on a slab in our DFT code, with a search for lower electronic states, 2 runs (64 to 70 atoms): 37 to 61 s each on 16 vCPUs (AMD EPYC).", "RPBE single point on a slab in our DFT code, with a search for lower electronic states, 2 runs (64 to 70 atoms): 32 to 42 s each on 16 vCPUs (AMD EPYC).", "searches for saddles and their ends with a learned potential, and not DFT (70 atoms): 13 s on one shared H100.", "rev-vdW-DF2 force constants of an adsorbate by finite differences in our DFT code (70 atoms): 378 s on 16 vCPUs (AMD EPYC)."]}